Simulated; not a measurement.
{"formula": "Ag2CdGeS4", "space_group": "I-42m", "property": "orbital make-up of the electronic states", "method": {"name": "r²SCAN, with Löwdin's projections of the states", "program": "our DFT code", "known_error": "In our tests on 61 crystals, our DFT code and VASP agreed within 0.05 eV on a centre and 1 point on a share nine times in ten, but another choice of orbitals often changes a share by 10 to 60% of itself, and typically moves a centre by 0.1 eV, or by 0.3 for an early metal's d and 0.7 for a metal's p."}, "notes": ["Our DFT code projects the states on free atoms' orbitals, made orthogonal by Löwdin's method, and our own script averages over energy, so counts and shares are approximate.", "A shell's centre is the mean energy of the middle 80% of its filled states, over all its element's atoms, and its marks are the means around their 10% and 90% points. Its count includes its share of the bonds, so a formally empty shell has one too.", "In our tests against measurement (in arXiv:1505.05245 and arXiv:2007.11150), r²SCAN put the d states of Zn and Cd 1.6 to 3.2 eV too high.", "Energies are from the valence-band top, and states are counted down to −12 eV, or −17 for Cd 4d, Ge 4s, Ge 4p and S 3p. A shell may have gaps between its marks, so its centre is a mean and needn't be a level. Weight in a distant band can pull a mark far out, and the centre too.", "The shares of the highest filled and the lowest empty state are means over any states that are degenerate with them. Those within 0.3 eV can differ, since a flatter band nearby can outweigh that state.", "The remaining notes are on the crystal's structure and ground state.", "r²SCAN puts Cu's and Ag's filled d levels too high, so such a compound's gap is typically 0.6 to 1.1 eV too narrow, and can close."], "caution": "Some of these results are doubtful; see the notes after them.", "structure": {"cell": {"a": 5.607, "c": 11.712}, "sites": [["Ag", "4d", 0, 0.5, 0.25], ["Cd", "2a", 0, 0, 0], ["Ge", "2b", 0, 0, 0.5], ["S", "8i", 0.2248, 0.2248, 0.3848]], "relaxed_in": "r²SCAN", "starting_structure": "a calculated one from the Alexandria database"}, "values": {"filled_shells": {"Ag 4d": {"electrons_per_atom": 9.8, "centre_eV": -3.05, "lower_mark_eV": -4.4, "upper_mark_eV": -1.2}, "Cd 4d": {"electrons_per_atom": 10.0, "centre_eV": -8.39, "lower_mark_eV": -8.7, "upper_mark_eV": -7.9}, "Ge 4s": {"electrons_per_atom": 1.2, "centre_eV": -10.57, "lower_mark_eV": -14.5, "upper_mark_eV": -6.6}, "Ge 4p": {"electrons_per_atom": 2.1, "centre_eV": null, "lower_mark_eV": null, "upper_mark_eV": -2.4}, "S 3p": {"electrons_per_atom": 4.8, "centre_eV": -3.07, "lower_mark_eV": -5.8, "upper_mark_eV": -0.6}}, "shares_within_0.3_eV_of_the_valence_band_top_percent": {"S 3p": 68, "Ag 4d": 28, "Ge 4p": 1, "the rest": 3}, "shares_within_0.3_eV_of_the_conduction_band_bottom_percent": {"S 3p": 19, "Ge 4s": 13, "Ag 4d": 2, "the rest": 65}, "shares_of_the_highest_filled_state_percent": {"S 3p": 69, "Ag 4d": 28, "Cd 4d": 1, "the rest": 1}, "shares_of_the_lowest_empty_state_percent": {"Ge 4s": 14, "S 3p": 10, "Ag 4d": 1, "the rest": 74}}, "ground_state": {"method": "r²SCAN", "program": "our DFT code", "energy_above_hull_meV_per_atom": 15, "magnetic_order": "none"}, "notes_on_the_results": {"notes": ["Part of Ge 4p lies far down, among the s bands, which pull its lower mark down to −13.2 eV, and can pull its centre too, which comes out at −6.86 eV, so neither is given as a value.", "The rest of the states lies in shells that aren't named, such as most elements' outer s, or in no orbital, as between the atoms. At the conduction-band bottom it is so large that the named shells are a poor description. Most metals' empty p shells aren't projected on, so their neighbours' counts and shares take in part of that weight.", "The remaining notes are on the crystal's structure and ground state.", "The crystal lies 15 meV per atom above another structure of this formula, one from the Materials Project in space group Pna2_1."]}, "run_times": {"this_property": ["Our DFT code, r²SCAN single point with density of states (8 atoms, 6×6×6 k-mesh, 11×11×11 k-mesh for the density of states): 16 s on 16 vCPUs (AMD EPYC)."]}}